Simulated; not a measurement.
{"formula": "Ca2Cr2O7", "space_group": "P-1", "property": "phonon spectrum", "method": {"name": "harmonic phonons by finite displacements in r²SCAN+U", "program": "The DFT code for the forces and phonopy 4.13 for the interpolation, with our own scripts for the force constants and sums", "known_error": "In our tests of r²SCAN on magnetic insulators, mostly with a U, the highest optical frequency at Γ, without any longitudinal shift, was typically 1% from the measured one and at worst 35% (17 crystals), and the entropy, which lacks the spins' part, up to 22% too low (4)."}, "notes": ["The force constants are from frozen waves at 8 distinct wavevectors, on a superlattice that is at least 13 Å across. The softest waves were calculated again with more k-points.", "The sums over the modes are given whether or not the crystal survives to each temperature, and leave out anharmonicity, thermal expansion and the spins' part.", "An instability between the calculated wavevectors could be missed, as could a weak one to a uniform strain.", "The Debye temperature is that of a Debye spectrum with the same mean frequency, and can lie far from the usual one, which rests on the sound waves.", "The dispersion's lines are in the reciprocal axes of the conventional cell, and run from Γ up to the wave that doubles the primitive cell. A point with * is interpolated, which is least sure for the lowest branches, and can make a real mode imaginary. Without the LO–TO splitting, its longitudinal modes may be too low at ζ = 0, and any interpolated point is less sure.", "Wavevectors q are in the reciprocal axes of the conventional cell.", "The remaining notes are on the crystal's structure and ground state.", "r²SCAN+U can choose the wrong magnetic order, or give one to a crystal that really has none."], "caution": "Some of these results are doubtful; see the notes after them.", "values": {"has_imaginary_modes": false, "highest_frequency_cm-1": 964, "optical_frequencies_at_gamma_cm-1": [49, 76, 89, 119, 124, 129, 135, 144, 155, 156, 167, 168, 170, 180, 191, 192, 209, 210, 222, 223, 238, 240, 249, 249, 256, 261, 275, 289, 293, 294, 302, 308, 308, 328, 334, 348, 351, 361, 365, 384, 386, 395, 400, 410, 430, 450, 468, 515, 554, 674, 674, 723, 725, 734, 748, 779, 800, 815, 836, 844, 849, 920, 923], "frequencies_at_zone_boundary_cm-1": {"q = (1/2, 0, 0)": [43, 75, 87, 89, 95, 99, 105, 131, 138, 140, 143, 150, 153, 164, 170, 171, 182, 183, 199, 214, 216, 220, 221, 224, 232, 240, 243, 249, 261, 262, 279, 287, 295, 314, 316, 325, 330, 336, 346, 350, 358, 360, 381, 389, 401, 411, 413, 420, 458, 462, 520, 555, 678, 679, 728, 734, 734, 748, 788, 795, 811, 818, 834, 858, 922, 932], "q = (0, 1/2, 0)": [52, 55, 67, 87, 97, 104, 111, 131, 146, 146, 153, 155, 159, 164, 166, 168, 168, 192, 194, 207, 210, 217, 227, 237, 237, 246, 250, 254, 264, 266, 284, 292, 298, 305, 306, 315, 324, 334, 350, 355, 364, 366, 376, 378, 401, 404, 408, 425, 451, 475, 515, 555, 675, 677, 720, 725, 738, 755, 775, 796, 816, 827, 844, 857, 909, 951], "q = (0, 0, 1/2)": [55, 68, 72, 90, 97, 114, 130, 135, 140, 142, 151, 153, 160, 167, 171, 175, 177, 180, 185, 202, 205, 207, 218, 231, 240, 241, 246, 249, 271, 280, 290, 296, 298, 301, 316, 319, 326, 329, 353, 357, 364, 371, 380, 385, 395, 399, 410, 420, 453, 466, 514, 554, 679, 681, 723, 727, 734, 741, 771, 812, 816, 820, 852, 856, 916, 927], "q = (1/2, 1/2, 0)": [62, 92, 94, 103, 103, 115, 119, 127, 130, 130, 148, 156, 160, 167, 174, 185, 189, 190, 196, 200, 210, 214, 218, 224, 231, 233, 242, 244, 269, 279, 279, 291, 295, 300, 309, 325, 328, 338, 344, 346, 356, 378, 381, 391, 404, 406, 410, 414, 460, 461, 515, 555, 677, 681, 724, 734, 752, 756, 767, 782, 807, 812, 839, 862, 921, 953], "q = (1/2, 0, 1/2)": [70, 72, 94, 95, 106, 112, 120, 134, 140, 142, 146, 149, 158, 163, 167, 172, 182, 190, 194, 197, 209, 210, 221, 230, 240, 242, 251, 251, 260, 272, 287, 289, 296, 296, 309, 318, 319, 343, 347, 354, 359, 372, 378, 393, 395, 411, 413, 418, 452, 468, 523, 555, 674, 679, 730, 737, 738, 747, 782, 799, 817, 818, 836, 854, 929, 930], "q = (0, 1/2, 1/2)": [82, 89, 101, 111, 113, 122, 133, 135, 136, 140, 145, 147, 152, 168, 171, 178, 178, 195, 197, 198, 211, 216, 219, 225, 232, 238, 246, 258, 263, 264, 284, 287, 298, 310, 311, 324, 329, 335, 351, 355, 363, 370, 380, 384, 390, 408, 409, 420, 454, 470, 511, 555, 680, 680, 719, 729, 737, 747, 775, 784, 806, 832, 841, 879, 920, 940], "q = (1/2, 1/2, 1/2)": [84, 93, 98, 112, 115, 119, 122, 131, 142, 146, 150, 153, 154, 163, 172, 177, 179, 186, 199, 200, 204, 216, 218, 226, 226, 233, 252, 256, 266, 278, 280, 283, 295, 302, 308, 315, 332, 334, 342, 350, 358, 379, 386, 390, 398, 405, 414, 426, 455, 463, 515, 555, 674, 681, 727, 732, 740, 754, 786, 788, 801, 821, 832, 868, 905, 964]}, "dispersion_cm-1": {"(ζ, 0, 0)": {"ζ = 0": [0, 0, 0, 49, 76, 89, 119, 124, 129, 135, 144, 155, 156, 167, 168, 170, 180, 191, 192, 209, 210, 222, 223, 238, 240, 249, 249, 256, 261, 275, 289, 293, 294, 302, 308, 309, 328, 334, 348, 351, 361, 365, 384, 386, 395, 400, 410, 430, 450, 468, 515, 554, 674, 674, 723, 725, 735, 748, 779, 800, 815, 836, 844, 849, 920, 923], "ζ = 1/4*": [43, 48, 50, 78, 101, 106, 114, 124, 130, 133, 146, 149, 153, 160, 166, 172, 181, 187, 191, 204, 205, 222, 227, 234, 241, 246, 250, 256, 258, 271, 283, 291, 296, 301, 317, 318, 324, 336, 345, 354, 356, 365, 380, 390, 394, 403, 416, 424, 452, 467, 518, 555, 675, 678, 726, 728, 736, 745, 789, 800, 813, 818, 840, 855, 921, 928], "ζ = 1/2": [43, 75, 87, 89, 95, 99, 105, 131, 138, 140, 143, 150, 153, 164, 170, 171, 182, 183, 199, 214, 216, 220, 221, 224, 232, 240, 243, 249, 261, 262, 279, 287, 295, 314, 316, 325, 330, 336, 346, 350, 358, 360, 381, 389, 401, 411, 413, 420, 458, 462, 520, 555, 678, 679, 728, 734, 734, 748, 788, 795, 811, 818, 834, 858, 922, 932]}, "(0, ζ, 0)": {"ζ = 0": [0, 0, 0, 49, 76, 89, 119, 124, 129, 135, 144, 155, 156, 167, 168, 170, 180, 191, 192, 209, 210, 222, 223, 238, 240, 249, 249, 256, 261, 275, 289, 293, 294, 302, 308, 309, 328, 334, 348, 351, 361, 365, 384, 386, 395, 400, 410, 430, 450, 468, 515, 554, 674, 674, 723, 725, 735, 748, 779, 800, 815, 836, 844, 849, 920, 923], "ζ = 1/4*": [28, 40, 56, 77, 90, 95, 116, 120, 130, 137, 148, 154, 157, 165, 168, 174, 177, 191, 195, 203, 215, 217, 229, 236, 242, 245, 250, 254, 262, 275, 283, 292, 295, 303, 308, 313, 326, 335, 349, 352, 363, 364, 381, 383, 396, 401, 411, 428, 450, 471, 515, 555, 674, 676, 721, 725, 735, 752, 781, 795, 813, 833, 845, 853, 911, 941], "ζ = 1/2": [52, 55, 67, 87, 97, 104, 111, 131, 146, 146, 153, 155, 159, 164, 166, 168, 168, 192, 194, 207, 210, 217, 227, 237, 237, 246, 250, 254, 264, 266, 284, 292, 298, 305, 306, 315, 324, 334, 350, 355, 364, 366, 376, 378, 401, 404, 408, 425, 451, 475, 515, 555, 675, 677, 720, 725, 738, 755, 775, 796, 816, 827, 844, 857, 909, 951]}, "(0, 0, ζ)": {"ζ = 0": [0, 0, 0, 49, 76, 89, 119, 124, 129, 135, 144, 155, 156, 167, 168, 170, 180, 191, 192, 209, 210, 222, 223, 238, 240, 249, 249, 256, 261, 275, 289, 293, 294, 302, 308, 309, 328, 334, 348, 351, 361, 365, 384, 386, 395, 400, 410, 430, 450, 468, 515, 554, 674, 674, 723, 725, 735, 748, 779, 800, 815, 836, 844, 849, 920, 923], "ζ = 1/4*": [35, 47, 64, 76, 93, 101, 113, 126, 130, 136, 143, 156, 160, 167, 171, 176, 181, 184, 192, 196, 209, 217, 228, 233, 242, 243, 246, 254, 267, 276, 290, 291, 297, 301, 313, 314, 328, 330, 351, 354, 363, 367, 384, 387, 392, 399, 410, 425, 451, 467, 515, 554, 675, 679, 723, 725, 734, 745, 776, 806, 814, 826, 850, 853, 918, 925], "ζ = 1/2": [55, 68, 72, 90, 97, 114, 130, 135, 140, 142, 151, 153, 160, 167, 171, 175, 177, 180, 185, 202, 205, 207, 218, 231, 240, 241, 246, 249, 271, 280, 290, 296, 298, 301, 316, 319, 326, 329, 353, 357, 364, 371, 380, 385, 395, 399, 410, 420, 453, 466, 514, 554, 679, 681, 723, 727, 734, 741, 771, 812, 816, 820, 852, 856, 916, 927]}}, "density_of_states": {"bin_width_cm-1": 50, "percent_of_modes": [1, 6, 11, 12, 12, 9, 9, 9, 5, 3, 2, 2, 0, 3, 6, 3, 5, 2, 3, 0]}, "mean_frequency_cm-1": 371, "mean_frequency_by_element_cm-1": {"Ca": 195, "Cr": 381, "O": 419}, "debye_temperature_of_the_mean_frequency_K": 713, "widest_gap_cm-1": 118, "branch_groups": [{"branches": 48, "range_cm-1": [0, 430], "kinetic_energy_percent": {"O": 57, "Ca": 25, "Cr": 18}}, {"branches": 2, "range_cm-1": [450, 475], "kinetic_energy_percent": {"O": 93}}, {"branches": 1, "range_cm-1": [511, 523], "kinetic_energy_percent": {"O": 87, "Cr": 12}}, {"branches": 1, "range_cm-1": [554, 555], "kinetic_energy_percent": {"O": 95}}, {"branches": 2, "range_cm-1": [673, 682], "kinetic_energy_percent": {"O": 86, "Cr": 13}}, {"branches": 4, "range_cm-1": [719, 759], "kinetic_energy_percent": {"O": 84, "Cr": 16}}, {"branches": 6, "range_cm-1": [767, 879], "kinetic_energy_percent": {"O": 72, "Cr": 27}}, {"branches": 2, "range_cm-1": [905, 964], "kinetic_energy_percent": {"O": 73, "Cr": 27}}], "zero_point_energy_meV_per_atom": 69.1, "vibrational_free_energy_meV_per_atom": {"50 K": 69, "100 K": 67, "200 K": 58, "298 K": 41, "600 K": -46, "1000 K": -216}, "vibrational_entropy_J_per_K_mol_atoms": {"50 K": 1.2, "100 K": 4.8, "200 K": 13.0, "298 K": 19.8, "600 K": 34.5, "1000 K": 46.6}, "isochoric_heat_capacity_J_per_K_mol_atoms": {"50 K": 2.8, "100 K": 8.3, "200 K": 15.2, "298 K": 18.8, "600 K": 22.9, "1000 K": 24.1}, "isochoric_specific_heat_at_298_K_J_per_g_K": 0.698, "mean_on_site_force_constant_N_per_m": {"Ca": 106, "Cr": 675, "O": 222}, "rms_displacement_along_one_axis_at_298_K_Å": {"Ca": 0.099, "Cr": 0.074, "O": 0.103}, "rms_displacement_along_one_axis_at_0_K_Å": {"Ca": 0.052, "Cr": 0.039, "O": 0.062}, "rms_displacement_by_axis_at_298_K_Å": {"Ca": {"a": 0.096, "b": 0.108, "c": 0.102}, "Cr": {"a": 0.072, "b": 0.077, "c": 0.077}, "O": {"a": 0.099, "b": 0.107, "c": 0.107}}}, "structure": {"cell": {"a": 6.655, "b": 6.903, "c": 6.964, "alpha": 86, "beta": 62.92, "gamma": 83.82}, "sites": [["Ca", "2i", 0.2273, 0.4222, 0.2371], ["Ca", "2i", 0.2418, 0.8399, 0.8256], ["Cr", "2i", 0.2239, 0.934, 0.349], ["Cr", "2i", 0.3055, 0.3375, 0.7309], ["O", "2i", 0.0277, 0.8946, 0.6309], ["O", "2i", 0.1429, 0.1792, 0.9186], ["O", "2i", 0.1575, 0.4502, 0.6074], ["O", "2i", 0.2374, 0.7748, 0.1827], ["O", "2i", 0.3712, 0.5066, 0.8578], ["O", "2i", 0.3919, 0.1198, 0.2517], ["O", "2i", 0.4476, 0.7911, 0.4348]], "relaxed_in": "r²SCAN+U (U = 1 eV on Cr)", "starting_structure": "a guess, made by putting other elements into another crystal's structure, and relaxing or resizing it with learned potentials"}, "ground_state": {"method": "r²SCAN+U", "program": "dft", "energy_above_hull_meV_per_atom": 55, "magnetic_order": "ferromagnetic", "kind_of_order_is_decided_in_this_method": false}, "notes_on_the_results": {"notes": ["With so small a gap the electrons are smeared by 0.15 eV, as a metal's are, which can put some of them across it.", "The band gap in r²SCAN+U is too small for Born charges, so the LO–TO splitting is left out near Γ, and the top of each band of modes may be too low. So may the highest frequency, and any gap between the bands may be too wide or not be real.", "The zone's boundary is listed only where a wave doubles the cell. The softest mode there has 48% of its kinetic energy on Ca, 34% on O and 17% on Cr. Ca moves furthest.", "The forces are those of its calculated ferromagnetic order at 0 K.", "The remaining notes are on the crystal's structure and ground state.", "The magnetic order is undecided, since the lowest states are too close to rank with confidence.", "The gap depends on the order: in r²SCAN+U and on the same k-points, another state, with opposed spins and no net moment, has a gap that is 0.12 eV wider.", "In our tests on oxides of tetravalent or pentavalent Cr, so narrow a gap in r²SCAN with a U was typically a quarter of HSE06's. So it may be several times too narrow, though the only one that we could set against measurement was too wide."]}, "run_times": {"this_property": ["r²SCAN+U single point, 332 runs (spin-polarised): from 40 s (22 atoms, 192 k-points) to 15 min (44 atoms, 192 k-points) on 16 vCPUs, summing to 24 h.", "phonopy, phonon spectrum and thermal properties from given force constants (22 atoms): 3 s on 4 vCPUs (AMD EPYC).", "phonopy, phonon density of states from given force constants (22 atoms): 2 s on 4 vCPUs (AMD EPYC).", "phonopy, phonon dispersion from given force constants (22 atoms): 1 s on 4 vCPUs (AMD EPYC).", "Together these used 391 vCPU-hours."]}}